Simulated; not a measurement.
{"formula": "Ca2SiS4", "space_group": "Pnma", "property": "point defect", "of": {"defect": "Al on Si's site"}, "method": {"name": "r²SCAN supercell at one k-point, searched from several starting structures in PBEsol, corrected for its size, and set against HSE06's band edges", "program": "VASP 6.6.1, with our DFT code for the band edges and the permittivity, and pydefect 0.10.1 for the correction", "known_error": "Twenty-four acceptors' levels were 0.26 eV from measured ones on average, and mostly too deep, and localised holes were up to 0.8 eV too deep; formation energies were 0.5 eV off for Schottky and Frenkel pairs, nearly all in halides, and a like calculation of neutral oxygen vacancies was 0.8 eV off."}, "notes": ["Charges from +1 to −1 were calculated, in a supercell of 56 atoms whose images lie 10.3 Å apart. There, at one mean-value k-point, away from Γ, VASP relaxed ten defect structures with PBEsol, and then, with r²SCAN, the best at each charge that the defect held. A relaxation stops, often at its first step in the second functional, once it is predicted to gain under 4 meV more in the first or 8 meV in the second, and that gain is counted. One that runs out of steps may have up to 50 meV left. The size correction (after Kumagai and Oba) uses a static permittivity of 7.5 to 8.0 by axis.", "This Al has no valence electron left to give once the defect's charge is −1, so at +1 the further holes are on the host's atoms. Only the nearest neighbours are listed, so longer bonds may be left out. HSE06 often makes so wide a gap too narrow, by a few tenths of an eV or, in the widest, by over 2 eV, so levels may lie further from one edge or both than is given, and one just inside the true gap may be missed. The edges' error also passes into the formation energies of charged states, and of those with a shallow or localised carrier.", "The remaining notes are on the crystal's structure and ground state.", "The gap in r²SCAN is typically 20 to 30% too narrow, by our tests."], "caution": "Some of these results are doubtful; see the notes after them.", "structure": {"cell": {"a": 13.585, "b": 8.19, "c": 6.218}, "sites": [["Ca", "4a", 0, 0, 0], ["Ca", "4c", 0.227, 0.25, 0.4828], ["Si", "4c", 0.4067, 0.25, 0.9055], ["S", "4c", 0.0532, 0.25, 0.7223], ["S", "4c", 0.4074, 0.25, 0.2455], ["S", "8d", 0.167, 0.5438, 0.2688]], "relaxed_in": "r²SCAN", "starting_structure": "a calculated one from the Materials Project"}, "values": {"host_band_gap_eV": 4.25, "stable_charges": [1, 0, -1], "transition_levels": [{"charges": "+1/0", "above_valence_band_eV": null, "below_conduction_band_eV": null}, {"charges": "0/-1", "above_valence_band_eV": 0.93, "below_conduction_band_eV": 3.33, "kind": "hole localised at the defect"}], "formation_energy_with_fermi_level_at_valence_band_top_eV": {"+1": 0.97, "0": 1.19, "-1": 2.11}, "formation_energy_with_fermi_level_in_mid_gap_eV": -0.02, "growth_for_these_energies": {"favours_the_defect": "most", "chemical_potentials_from_elements_at_0_K_eV": {"Al": -3.27, "Si": -2.56}, "in_equilibrium_with": ["elemental S", "solid CaS from the Materials Project", "solid CaAl₂S₄ from the Materials Project"]}, "unpaired_electrons": {"+1": 0, "0": 1, "-1": 0}, "capture_of_a_carrier": {"charge_before": 0, "captures": "electron", "zero_phonon_line_eV": 3.33, "relaxation_energy_eV": 0.9, "mean_phonon_energy_meV": 31, "huang_rhys_factor": 28.8, "classical_barrier_to_nonradiative_capture_eV": 1.63, "emission_peak_if_radiative_eV": 2.42, "emission_width_at_300_K_eV": 0.54}}, "ground_state": {"method": "r²SCAN", "program": "our DFT code", "energy_above_hull_meV_per_atom": 0, "magnetic_order": "none"}, "notes_on_the_results": {"notes": ["Aligned by the mean electrostatic potential, HSE06's valence-band top lies 0.44 eV below r²SCAN's, and its conduction-band bottom 0.26 eV above r²SCAN's, whose gap is 3.55 eV with the supercell's settings. Unless it is said below, a deep level stays put while those edges move, so its depth changes by that edge's shift.", "The level (+1/0) isn't settled, since if the localised hole comes out too deep, it comes out too near the valence band. The crossing (+1/−1) doesn't depend on that, and lies 0.57 eV above the valence-band top. At the level (0/−1) the hole is localised on a pair of S that were 3.60 Å apart. Its energy is taken from the orbital that it empties, in the distorted cell with that orbital filled, since r²SCAN would spread it out, and moves with the valence-band top from r²SCAN to HSE06.", "At a charge of −1, it has 4 S at 2.22 to 2.26 Å, where Si had 4 S at 2.11 to 2.14 Å. At a charge of +1, it has 4 S at 2.15 to 2.35 Å, where Si had 4 S at 2.11 to 2.14 Å, and lies 0.5 Å off the site, and one S atom has moved 0.9 Å off its site, and two S have formed a bond of 2.14 Å. At a charge of 0 the defect has the localised hole. It is shared by two S, which close from 3.60 to 3.18 Å and hold 48% and 40% of its orbital.", "At a charge of 0 the defect can capture an electron from the conduction-band bottom, which frees 3.33 eV. The atoms then move, by 3.4 amu^½ Å in mass-weighted distance, and give 0.90 eV to phonons, so the emission peaks at 2.42 eV. Of that relaxation, 0.19 eV is the correction for the cell's size, mostly for the ions' polarisation beyond it. The motion and its forces are only those within the cell. By the forces that set off that motion, the phonons' mean energy is 31 meV, and so the Huang–Rhys factor is 29. That makes the band 0.40 eV wide at half its height in the cold, and 0.54 eV at 300 K. The two states' parabolas cross 1.6 eV up, which is the classical barrier to capture without light. Any error in HSE06's gap passes into these energies. Stiff modes rule the phonons' mean energy, so the Huang–Rhys factor is a lower bound. In our tests in GaN, this method's emission peaks were 0.15 to 0.9 eV too low.", "By this method a hole also traps itself in the perfect crystal, by 0.21 eV, so no more than the rest of its depth binds it to the defect.", "These numbers aren't settled, and are only for information. Counted from the valence-band top, the runs put the level (+1/0) at 0.21 eV.", "With the Fermi level less than 2.14 eV below the conduction-band bottom its energy is below zero, so it would form until it had pushed the Fermi level back.", "The remaining notes are on the crystal's structure and ground state.", "Learned potentials relaxed some other structures of this formula and put them higher, and DFT didn't calculate them, so one may still be lower."]}, "run_times": {"this_property": ["Our DFT code, r²SCAN single point (28 atoms, 18 k-points): 15 s on 4 vCPUs (Intel Xeon 6975P-C).", "Our DFT code, HSE06 single point with band energies (28 atoms, 8 k-points, bands at 1 k-point): 2.2 min on 16 vCPUs (AMD EPYC).", "Our DFT code, r²SCAN single point with band energies (28 atoms, 32 k-points, bands at 4 k-points): 11 s on 16 vCPUs (AMD EPYC).", "Our DFT code, r²SCAN DFPT Γ-point phonons, permittivity and Born charges with their ground state (28 atoms, 18 k-points, further k-points of its own for the field's response): 91 s on 16 vCPUs (AMD EPYC).", "pydefect, finite-size charge corrections, 16 runs: 2 to 3 s each on 4 vCPUs (AMD EPYC), summing to 34 s.", "Its runs, timed or not, include those on the perfect crystal, and any on an element, but not those behind its hull of competing phases."]}}